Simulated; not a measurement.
{"formula": "CaUS3", "space_group": "Pnma", "property": "a calculation that gave no result", "of": {"calculation": "an absorption spectrum", "settings": {"gap": "HSE06", "wavelength": 589, "thickness": 500}}, "method": {"name": "an absorption spectrum, for the crystal as relaxed in r²SCAN", "program": "dft"}, "notes": ["The remaining notes are on the crystal's structure and ground state.", "A partly filled 5f shell has several states in r²SCAN, and a calculation can end in one that is up to 0.1 eV per atom above the lowest, with another gap and another ranking of the magnetic orders.", "The ground state's moments on uranium are the spins alone, without the orbital moments that spin–orbit coupling brings. The real moments on uranium, and their order, may be quite different, or they may vanish.", "The ground state's two gaps alone don't show whether spin–orbit coupling has inverted the bands.", "r²SCAN can choose the wrong magnetic order, or give one to a crystal that really has none."], "caution": "The crystal's structure or ground state is in some doubt; see the notes after the results.", "structure": {"cell": {"a": 7.486, "b": 4.022, "c": 15.254}, "sites": [["Ca", "4c", 0.1029, 0.25, 0.2172], ["U", "4c", 0.2583, 0.25, 0.9598], ["S", "4c", 0.0161, 0.25, 0.4064], ["S", "4c", 0.1749, 0.25, 0.7855], ["S", "4c", 0.3728, 0.25, 0.5633]], "relaxed_in": "r²SCAN", "starting_structure": "a calculated one from the Alexandria database"}, "ground_state": {"method": "r²SCAN", "program": "dft", "energy_above_hull_meV_per_atom": 30, "magnetic_order": "ferrimagnetic"}, "notes_on_the_results": {"notes": ["The electrons did not reach self-consistency.", "The remaining notes are on the crystal's structure and ground state.", "In r²SCAN, a gap as narrow as this crystal's is often half the real one, or less."]}, "run_times": {"this_calculation": ["r²SCAN single point with independent-particle optics, with its SCF unconverged (20 atoms, 80 k-points, 154 empty bands, spin-polarised): 6.2 min on 16 vCPUs (AMD EPYC)."]}}